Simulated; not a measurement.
{"formula": "Ca3YAu4", "space_group": "Im-3m", "property": "Bader charges", "method": {"name": "r²SCAN, with Bader's analysis of the density", "program": "our DFT code", "known_error": "In our tests on over 100 crystals, our DFT code's and VASP's mean charges of an element differed by 0.01 e in the median, and by about 0.3 e at most, in perchlorates, where our DFT code's match a calculation with all the electrons."}, "notes": ["A Bader charge is not an oxidation state: in a salt it's usually smaller, and in an alloy it also counts how the atoms share the space.", "Our own script averages the atoms' charges, and gives any maximum of the density on a bond between two like atoms of a non-metal or metalloid to those atoms.", "Electrons between the atoms, as in an electride, count as an atom's unless the density has a maximum there.", "The values leave out spin–orbit coupling."], "structure": {"cell": {"a": 7.183}, "sites": [["Ca", "6b", 0, 0.5, 0.5], ["Y", "2a", 0, 0, 0], ["Au", "8c", 0.25, 0.25, 0.25]], "relaxed_in": "r²SCAN", "starting_structure": "a calculated one from the Alexandria database"}, "values": {"mean_charges_e": {"Ca": 1.39, "Y": 1.72, "Au": -1.47}, "mean_basin_volumes_Å3": {"Ca": 13.5, "Y": 16.2, "Au": 32.2}}, "ground_state": {"method": "r²SCAN", "program": "our DFT code", "energy_above_hull_meV_per_atom": 41, "magnetic_order": "none"}, "run_times": {"this_property": ["Our DFT code, r²SCAN single point with Bader charges (8 atoms, 8×8×8 k-mesh): 13 s on 4 vCPUs (AMD EPYC)."]}}